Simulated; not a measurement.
{"formula": "Ti5Nb2O14", "space_group": "Cmmm", "property": "electric field gradients and quadrupole couplings", "method": {"name": "r²SCAN+U (U = 1.4 eV on Ti)", "program": "dft", "known_error": "In our tests on 74 crystals, none a known magnet or with a U, 83 quadrupole couplings lay typically 10% from the measured ones, but small ones can be far off, and in four salts with nearly degenerate d orbitals Fe's Mössbauer splittings were mostly 1.6 to 3 times too large."}, "notes": ["The gradients are for atoms at rest. Vzz is the tensor's principal value of largest size. A coupling is the size of eQVzz/h, for the isotope's tabulated quadrupole moment Q (Stone, IAEA, INDC(NDS)-0833, 2021). A site's number counts its element's sites in the structure's order.", "The gradients are those of the magnetic state, whose order, uneven filling of the orbitals or slight distortion can give a site a gradient or an asymmetry that the structure's symmetry forbids. Where it makes a site's atoms differ, the largest is given. An NQR line leaves out the hyperfine field of that order, which would split it.", "The remaining notes are on the crystal's structure and ground state.", "r²SCAN+U can choose the wrong magnetic order, or give one to a crystal that really has none.", "A U can give moments to a compound with one d electron that really has none, as it does the metal SrVO₃, and VO₂, whose ions really pair."], "caution": "The crystal's structure or ground state is in some doubt; see the notes after the results.", "values": {"sites": {"Ti1": {"Vzz_1e21_V_per_m2": -1.86, "asymmetry": 0.52, "isotope": "49Ti", "quadrupole_coupling_size_MHz": 11.1, "highest_NQR_line_MHz": 2.31}, "Ti2": {"Vzz_1e21_V_per_m2": 6.21, "asymmetry": 0.22, "isotope": "49Ti", "quadrupole_coupling_size_MHz": 37.1, "highest_NQR_line_MHz": 7.91}, "Ti3": {"Vzz_1e21_V_per_m2": -1.74, "asymmetry": 0.7, "isotope": "49Ti", "quadrupole_coupling_size_MHz": 10.4, "highest_NQR_line_MHz": 2.11}, "Ti4": {"Vzz_1e21_V_per_m2": 1.79, "asymmetry": 0.39, "isotope": "49Ti", "quadrupole_coupling_size_MHz": 10.7, "highest_NQR_line_MHz": 2.26}, "Ti5": {"Vzz_1e21_V_per_m2": 2.18, "asymmetry": 0.36, "isotope": "49Ti", "quadrupole_coupling_size_MHz": 13.0, "highest_NQR_line_MHz": 2.75}, "Ti6": {"Vzz_1e21_V_per_m2": 5.52, "asymmetry": 0.24, "isotope": "49Ti", "quadrupole_coupling_size_MHz": 33.0, "highest_NQR_line_MHz": 7.02}, "Nb1": {"Vzz_1e21_V_per_m2": -2.29, "asymmetry": 0.49, "Vzz_axis": "along c", "isotope": "93Nb", "quadrupole_coupling_size_MHz": 17.7, "highest_NQR_line_MHz": 2.89}, "Nb2": {"Vzz_1e21_V_per_m2": 4.51, "asymmetry": 0.3, "Vzz_axis": "along a (towards a neighbouring O)", "isotope": "93Nb", "quadrupole_coupling_size_MHz": 34.9, "highest_NQR_line_MHz": 5.77}, "O1": {"Vzz_1e21_V_per_m2": -3.01, "asymmetry": 0.35, "isotope": "17O", "quadrupole_coupling_size_MHz": 1.86, "highest_NQR_line_MHz": 0.547}, "O2": {"Vzz_1e21_V_per_m2": 3.19, "asymmetry": 0.5, "isotope": "17O", "quadrupole_coupling_size_MHz": 1.98, "highest_NQR_line_MHz": 0.568}, "O3": {"Vzz_1e21_V_per_m2": 2.14, "asymmetry": 0.35, "isotope": "17O", "quadrupole_coupling_size_MHz": 1.32, "highest_NQR_line_MHz": 0.388}, "O4": {"Vzz_1e21_V_per_m2": 2.59, "asymmetry": 0.35, "isotope": "17O", "quadrupole_coupling_size_MHz": 1.6, "highest_NQR_line_MHz": 0.47}, "O5": {"Vzz_1e21_V_per_m2": 2.55, "asymmetry": 0.34, "isotope": "17O", "quadrupole_coupling_size_MHz": 1.58, "highest_NQR_line_MHz": 0.463}, "O6": {"Vzz_1e21_V_per_m2": -3.4, "asymmetry": 0.25, "isotope": "17O", "quadrupole_coupling_size_MHz": 2.1, "highest_NQR_line_MHz": 0.624}, "O7": {"Vzz_1e21_V_per_m2": -2.79, "asymmetry": 0.44, "isotope": "17O", "quadrupole_coupling_size_MHz": 1.73, "highest_NQR_line_MHz": 0.501}, "O8": {"Vzz_1e21_V_per_m2": -2.81, "asymmetry": 0.44, "isotope": "17O", "quadrupole_coupling_size_MHz": 1.74, "highest_NQR_line_MHz": 0.505}}}, "structure": {"cell": {"a": 6.574, "b": 6.636, "c": 21.087}, "sites": [["Ti", "2a", 0, 0, 0], ["Ti", "2c", 0.5, 0, 0.5], ["Ti", "4k", 0, 0, 0.1453], ["Ti", "4k", 0, 0, 0.2851], ["Ti", "4k", 0, 0, 0.4301], ["Ti", "4l", 0, 0.5, 0.2152], ["Nb", "4l", 0, 0.5, 0.0749], ["Nb", "4l", 0, 0.5, 0.3577], ["O", "4h", 0.1927, 0, 0.5], ["O", "4i", 0, 0.303, 0], ["O", "8n", 0, 0.2963, 0.1401], ["O", "8n", 0, 0.2982, 0.2883], ["O", "8n", 0, 0.2968, 0.4261], ["O", "8o", 0.1939, 0, 0.3574], ["O", "8o", 0.1942, 0, 0.0707], ["O", "8o", 0.1932, 0, 0.2147]], "relaxed_in": "r²SCAN+U (U = 1.4 eV on Ti)", "starting_structure": "a calculated one from the Materials Project"}, "ground_state": {"method": "r²SCAN+U", "program": "dft", "energy_above_hull_meV_per_atom": 7, "magnetic_order": "ferrimagnetic"}, "notes_on_the_results": {"notes": ["By Löwdin's projections, Nb1's d orbitals hold 3.04 electrons, and dxy + dx²−y² − (dxz + dyz)/2 − dz² is +0.02, with z along the axis of Vzz; Nb2's d orbitals hold 3.01 electrons, and dxy + dx²−y² − (dxz + dyz)/2 − dz² is +0.01, with z along the axis of Vzz. These counts move charge from anions to cations, so they compare only between sites with like neighbours, and to about 0.03 electron. A positive imbalance makes Vzz more positive, but uneven p orbitals, which aren't counted, often outweigh it.", "At Ti1, Ti2, Ti3, Ti4, Ti5, Ti6, O1, O2, O3, O4, O5, O6, O7 and O8, a coarser mesh of k-points may change the gradient by up to a quarter, or by 0.04 × 10²¹ V/m² where it is small.", "The remaining notes are on the crystal's structure and ground state.", "The electrons with a U may settle in several states, and this is the lowest that a search found in this cell.", "The ground state's Fermi level lies about 1.0 eV above a gap of about 1.6 eV, with 4 electrons between them for every 42 atoms.", "The crystal comes out as a metal with its U, which suits insulators: a U favours moments, and an order of charges or orbitals that would open a gap can be missed."]}, "run_times": {"this_property": ["r²SCAN+U single point with electric field gradients, 2 runs (42 atoms, spin-polarised): 88 s (128 k-points) and 2.2 min (256 k-points) on 16 vCPUs (AMD EPYC).", "r²SCAN+U single point (42 atoms, 256 k-points, spin-polarised): 3.2 min on 16 vCPUs (AMD EPYC).", "Together these used 1.8 vCPU-hours."]}}